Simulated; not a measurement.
{"formula": "RbAgRhF6", "space_group": "P312", "property": "refractive index and optical absorption", "method": {"name": "r²SCAN by independent particles, moved to HSE06's gap, without excitons, local fields, phonons or spin–orbit coupling", "program": "dft", "known_error": "We have no test on magnets, and in our tests on 54 other crystals with direct gaps over 1.2 eV, it missed the refractive index measured below the gap by 3% on average."}, "notes": ["The onsets share the error of HSE06's gap. In our one test on a magnet of a 4d or 5d metal HSE06's gap was about 2 eV wider than the measured one, and in 44 magnetic insulators of 3d metals it missed by 0.7 eV on average.", "The remaining notes are on the crystal's structure and ground state.", "r²SCAN can choose the wrong magnetic order, or give one to a crystal that really has none."], "caution": "Some of these results are doubtful; see the notes after them.", "structure": {"cell": {"a": 5.913, "c": 5.621}, "sites": [["Rb", "1a", 0, 0, 0], ["Ag", "1d", "1/3", "2/3", 0.5], ["Rh", "1f", "2/3", "1/3", 0.5], ["F", "6l", 0.4005, 0.0601, 0.6923]], "relaxed_in": "r²SCAN", "starting_structure": "a calculated one from the Alexandria database"}, "values": {"refractive_index_at_long_wavelengths": 1.84, "electronic_permittivity": 3.43, "refractive_index_at_589_nm": 1.34, "refractive_index_at_589_nm_by_polarisation": {"across c": 1.23, "along c": 1.55}, "birefringence_at_long_wavelengths": 0.445, "birefringence_at_589_nm": 0.317, "abbe_number": null, "onset_of_direct_absorption_at_1_per_μm_eV": 1.51, "onset_above_band_gap_eV": 0.04, "onset_of_direct_absorption_at_10_per_μm_eV": 1.52, "direct_absorption_at_589_nm_per_μm": 23, "efficiency_of_an_ideal_solar_cell_0.5_μm_thick_by_direct_absorption_percent": 21.7}, "ground_state": {"method": "r²SCAN", "program": "dft", "energy_above_hull_meV_per_atom": 34, "magnetic_order": "ferromagnetic", "kind_of_order_is_decided_in_this_method": false}, "notes_on_the_results": {"notes": ["Every transition is moved up by 1.31 eV, which makes the least direct gap 1.51 eV, as in HSE06. The band gap in HSE06 is 1.46 eV, and without phonons nothing is absorbed between the two.", "The transition across r²SCAN's least direct gap, at Γ, is weak: its Kane energy 2|p|²/m is 0.05 eV, as a mean over polarisations (0.07 across c and 0.00 along c). That is summed over the 2 transitions within about 0.03 eV of the lowest. No transition at that point up to 3.0 eV higher has a mean Kane energy of 1 eV. But absorption is strong just above that gap, so the transition across the least direct gap doesn't describe the edge.", "The polarisations' onsets lie close together: their spread, from where one reaches 1 per μm to where all do, is 0.06 eV.", "Up to 9 eV, the mean ε₂, smoothed by 0.1 eV, has 8 peaks, of which the lowest in energy and the most prominent are 6.5 at 1.6 eV, 1.4 at 4.9 eV, 4.3 at 7.5 eV and 6.6 at 8.6 eV.", "Light of 589 nm lies above the direct gap, so the index there is the real part of a complex one, which we haven't tested and which can change fast with the wavelength. The mean index doesn't rise from 656 nm to 486, where it is 1.68 and 1.39, so it has no Abbe number.", "The mean indices, the absorption, its onsets and the efficiency are from n and k averaged over the three principal polarisations, whose permittivities are the eigenvalues of the complex tensor. The electronic permittivity is the mean of those eigenvalues in the static limit, and so needn't be the mean index squared. At 589 nm the three polarisations have indices of 1.23, 1.23 and 1.55, and coefficients 4πk/λ of 34, 34 and 0.60 per μm. Where the polarisations differ much, a real film or powder can be far from their mean, depending on its grains' size and orientation. Strong transitions at lower photon energies push at least one polarisation's ε₁ near or below zero there. Local fields and those transitions' lifetimes would move and weaken that resonance, so the values at this wavelength are only rough.", "Sunlight (AM1.5G) offers 30.4 mA/cm² above the band gap of 1.46 eV, of which a film 500 nm thick on a mirror, with no reflection at its front, absorbs 20.4. With only the radiative loss of a perfect absorber with that gap, a film's efficiency would be 21.7%. That is as uncertain as the absorption near the edge.", "At photon energies where a polarisation has a negative ε₁ and an ε₂ under 0.05, it reflects light and hardly absorbs it, so its k counts as zero in the absorption, the onsets and the efficiency.", "The shift exceeds the gap that it corrects, so the strength of the absorption near the edge is uncertain. Where that absorption is strong, the index is uncertain too, even at long wavelengths. In a magnet one shift for all transitions is crude, and those within an ion's own shell, which colour many such crystals, are missing.", "The remaining notes are on the crystal's structure and ground state.", "The magnetic order is undecided, since the lowest states are too close to rank with confidence.", "The Rh ions lie on a symmetry axis and, by a rough count from the net moment, may have their d level partly filled. Uniform strains that split it led to no clearly lower state, but no run started from a Jahn–Teller distortion that alternates from ion to ion. So r²SCAN could have missed a gap that needs such a distortion, or an order of the orbitals or charges.", "Without a U, the gap in r²SCAN of a compound with moments on an open d shell can be several times too narrow.", "The ground state leaves out spin–orbit coupling, which is strong on Rh, and can change or remove the moments, and with them the order and any gap."]}, "run_times": {"this_property": ["HSE06 single point with band energies (9 atoms, 4×4×4 k-mesh, bands at 2 k-points, spin-polarised): 64 s on 16 vCPUs (Intel Xeon).", "r²SCAN single point with independent-particle optics (9 atoms, 648 k-points, 83 bands, k·p interpolation between the k-points, spin-polarised): 39 s on 16 vCPUs (Intel Xeon).", "r²SCAN single point with independent-particle optics (9 atoms, 648 k-points, 1 k-point for the optics, 17 empty bands, spin-polarised): 40 s on 16 vCPUs (Intel Xeon).", "Together these used 38 vCPU-minutes."]}}